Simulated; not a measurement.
{"formula": "Li2PaI8", "space_group": "C2/m", "property": "electric field gradients and quadrupole couplings", "method": {"name": "r²SCAN+rVV10", "program": "dft", "known_error": "In our tests on 74 crystals, 83 quadrupole couplings of various elements lay typically 10% from the measured ones, and within 25% four times in five, though small ones can be far off."}, "notes": ["The gradients are for atoms at rest. Vzz is the tensor's principal value of largest size. A coupling is the size of eQVzz/h, for the isotope's tabulated quadrupole moment Q (Stone, IAEA, INDC(NDS)-0833, 2021). A site's number counts its element's sites in the structure's order.", "Spin–orbit coupling is left out, which can move the gradients at and beside Pa and I. In our tests it moved some heavy elements' by next to nothing, and Bi's in Bi₂Se₃ by over half.", "The remaining notes are on the crystal's structure and ground state.", "Few compounds of Pa have been made, so a missing competing phase is likelier than usual."], "caution": "Some of these results are doubtful; see the notes after them.", "values": {"sites": {"Li": {"Vzz_1e21_V_per_m2": -0.13, "asymmetry": 0.59, "isotope": "7Li", "quadrupole_coupling_size_MHz": 0.129, "highest_NQR_line_MHz": 0.068}, "Pa": {"Vzz_1e21_V_per_m2": null}, "I1": {"Vzz_1e21_V_per_m2": 16.1, "asymmetry": 0.27, "Vzz_axis": "towards a neighbouring Pa", "isotope": "127I", "quadrupole_coupling_size_MHz": 267, "highest_NQR_line_MHz": 79.1}, "I2": {"Vzz_1e21_V_per_m2": 65.3, "asymmetry": 0.33, "Vzz_axis": "along c", "isotope": "127I", "quadrupole_coupling_size_MHz": 1086, "highest_NQR_line_MHz": 319}, "I3": {"Vzz_1e21_V_per_m2": -12.1, "asymmetry": 0.81, "Vzz_axis": "at 89° to its shortest bond (to Li)", "isotope": "127I", "quadrupole_coupling_size_MHz": 201, "highest_NQR_line_MHz": 54.9}}}, "structure": {"cell": {"a": 11.996, "b": 11.582, "c": 6.658, "beta": 95.62}, "sites": [["Li", "4i", 0.2593, 0, 0.7194], ["Pa", "2a", 0, 0, 0], ["I", "4i", 0.1981, 0, 0.2934], ["I", "4i", 0.4824, 0, 0.7482], ["I", "8j", 0.1119, 0.1814, 0.782]], "relaxed_in": "r²SCAN+rVV10", "starting_structure": "a calculated one from the Alexandria database"}, "ground_state": {"method": "r²SCAN+rVV10", "program": "dft", "energy_above_hull_meV_per_atom": 89, "magnetic_order": "none"}, "notes_on_the_results": {"notes": ["In 10²¹ V/m², Vzz comes out as +3.92 (asymmetry 0.96) at Pa. That isn't given as a value, since the f shell may be partly filled, and this calculation can't be relied on for which of its orbitals are filled.", "By Löwdin's projections, I1's p orbital along the axis of Vzz holds 1.64 electrons, and the two across it 1.78 each on average; I2's p orbital along the axis of Vzz holds 1.49 electrons, and the two across it 1.92 each on average; I3's p orbital along the axis of Vzz holds 1.79 electrons, and the two across it 1.70 each on average. These counts move charge from anions to cations, so they compare only between sites with like neighbours, and to about 0.03 electron. In our tests such counts followed large changes of a gradient, but not always those of about 10%.", "At Li, a coarser mesh of k-points may change the gradient by up to a quarter, or by 0.04 × 10²¹ V/m² where it is small.", "Where the asymmetry is near 1, Vzz's sign and axis say little.", "The remaining notes are on the crystal's structure and ground state.", "In our runs, under 1% of the halogen-rich crystals that began from a measured structure were metals without moments. So the real crystal may distort, split its valences or take moments, and have a gap, though HSE06 seldom opened one in such a metal's own structure.", "Spin–orbit coupling takes the ground state's density of states at the Fermi level from 0.14 to 0.38 per eV per atom."]}, "run_times": {"this_property": ["r²SCAN+rVV10 single point with electric field gradients, 2 runs (11 atoms): 75 s (216 k-points) and 86 s (448 k-points) on 16 vCPUs (Intel Xeon).", "r²SCAN+rVV10 single point (11 atoms, 216 k-points): 59 s on 16 vCPUs (Intel Xeon).", "Together these used 59 vCPU-minutes."]}}